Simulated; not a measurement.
{"formula": "MnTeO3", "space_group": "Pnma", "property": "phonon spectrum", "method": {"name": "harmonic phonons by finite displacements in r²SCAN+U", "program": "The DFT code for the forces and phonopy 4.13 for the interpolation, with our own scripts for the force constants and sums", "known_error": "In our tests of r²SCAN on magnetic insulators, mostly with a U, the highest optical frequency at Γ, without any longitudinal shift, was typically 1% from the measured one and at worst 35% (17 crystals), and the entropy, which lacks the spins' part, up to 22% too low (4)."}, "notes": ["The force constants are from frozen waves at 8 distinct wavevectors, on a superlattice that is at least 10 Å across.", "The LO–TO splitting is from Born charges and ε∞ found by perturbation theory with PBEsol+U, on the crystal as relaxed in PBEsol+U, with a U of 3.9 eV on Mn, so the longitudinal modes and the highest frequency are less sure than the rest.", "The optical frequencies at Γ are without the shift of the longitudinal modes.", "The sums over the modes are given whether or not the crystal survives to each temperature, and leave out anharmonicity, thermal expansion and the spins' part.", "An instability between the calculated wavevectors could be missed, as could a weak one to a uniform strain.", "The Debye temperature is that of a Debye spectrum with the same mean frequency, and can lie far from the usual one, which rests on the sound waves.", "The dispersion's lines are in the reciprocal axes of the conventional cell, and run from Γ up to the wave that doubles the primitive cell. A point with * is interpolated, which is least sure for the lowest branches, and can make a real mode imaginary. At ζ = 0 the longitudinal modes have their shift for that direction.", "Wavevectors q are in the reciprocal axes of the conventional cell.", "The values leave out spin–orbit coupling.", "The remaining notes are on the crystal's structure and ground state.", "In our tests on oxides of divalent Mn or Ni, the gap in r²SCAN with a U was mostly too narrow, by up to 1.8 eV.", "r²SCAN+U can choose the wrong magnetic order, or give one to a crystal that really has none."], "caution": "The crystal's structure or ground state is in some doubt; see the notes after the results.", "structure": {"cell": {"a": 6.166, "b": 7.805, "c": 5.461}, "sites": [["Mn", "4a", 0, 0, 0], ["Te", "4c", 0.0051, 0.25, 0.4862], ["O", "4c", 0.4387, 0.25, 0.6748], ["O", "8d", 0.1793, 0.5711, 0.634]], "relaxed_in": "r²SCAN+U (U = 1.7 eV on Mn)", "starting_structure": "a calculated one from the Materials Cloud three-dimensional crystals database, as copied in the data set Massive Atomic Diversity"}, "values": {"has_imaginary_modes": false, "highest_frequency_cm-1": 726, "optical_frequencies_at_gamma_cm-1": [75, 88, 94, 109, 113, 120, 124, 125, 135, 138, 143, 154, 157, 159, 161, 171, 179, 181, 189, 196, 201, 210, 215, 218, 228, 236, 250, 256, 256, 263, 279, 282, 296, 299, 325, 332, 358, 363, 365, 372, 373, 379, 390, 391, 420, 582, 582, 604, 608, 609, 613, 633, 657, 664, 676, 678, 706], "highest_longitudinal_frequency_at_gamma_cm-1": 726, "frequencies_at_zone_boundary_cm-1": {"q = (0, 1/2, 0)": [54, 54, 70, 70, 93, 93, 95, 95, 111, 111, 122, 122, 146, 146, 151, 151, 174, 174, 191, 191, 194, 194, 198, 198, 216, 216, 222, 222, 242, 242, 257, 257, 266, 266, 305, 305, 324, 324, 347, 347, 359, 359, 360, 360, 402, 402, 409, 409, 591, 591, 613, 613, 623, 623, 657, 657, 687, 687, 693, 693], "q = (1/2, 0, 1/2)": [56, 56, 95, 95, 102, 102, 104, 104, 111, 111, 130, 130, 134, 134, 145, 145, 151, 151, 174, 174, 189, 189, 189, 189, 225, 225, 235, 235, 251, 251, 257, 257, 273, 273, 290, 290, 302, 302, 356, 356, 364, 364, 370, 370, 387, 387, 395, 395, 597, 597, 606, 606, 620, 620, 631, 631, 684, 684, 714, 714], "q = (1/2, 0, 0)": [62, 62, 65, 65, 97, 97, 107, 107, 119, 119, 141, 141, 141, 141, 149, 149, 151, 151, 177, 177, 180, 180, 190, 190, 213, 213, 234, 234, 242, 242, 250, 250, 279, 279, 307, 307, 307, 307, 336, 336, 369, 369, 379, 379, 389, 389, 433, 433, 587, 587, 605, 605, 625, 625, 630, 630, 672, 672, 714, 714], "q = (0, 0, 1/2)": [64, 64, 68, 68, 92, 92, 104, 104, 122, 122, 130, 130, 137, 137, 159, 159, 165, 165, 169, 169, 187, 187, 188, 188, 218, 218, 225, 225, 250, 250, 257, 257, 269, 269, 277, 277, 305, 305, 351, 351, 370, 370, 370, 370, 391, 391, 397, 397, 579, 579, 609, 609, 635, 635, 656, 656, 683, 683, 710, 710], "q = (0, 1/2, 1/2)": [73, 73, 73, 73, 88, 88, 96, 96, 112, 112, 113, 113, 151, 151, 157, 157, 180, 180, 186, 186, 191, 191, 202, 202, 221, 221, 228, 228, 239, 239, 247, 247, 268, 268, 271, 271, 324, 324, 332, 332, 356, 356, 370, 370, 397, 397, 401, 401, 592, 592, 609, 609, 638, 638, 651, 651, 682, 682, 709, 709], "q = (1/2, 1/2, 1/2)": [80, 80, 80, 80, 104, 104, 104, 104, 115, 115, 115, 115, 135, 135, 135, 135, 171, 171, 171, 171, 197, 197, 197, 197, 236, 236, 236, 236, 248, 248, 248, 248, 274, 274, 274, 274, 337, 337, 337, 337, 357, 357, 357, 357, 399, 399, 399, 399, 602, 602, 602, 602, 626, 626, 626, 626, 700, 700, 700, 700], "q = (1/2, 1/2, 0)": [81, 81, 81, 81, 97, 97, 97, 97, 109, 109, 109, 109, 150, 150, 150, 150, 175, 175, 175, 175, 192, 192, 192, 192, 217, 217, 217, 217, 258, 258, 258, 258, 281, 281, 281, 281, 338, 338, 338, 338, 356, 356, 356, 356, 413, 413, 413, 413, 606, 606, 606, 606, 623, 623, 623, 623, 694, 694, 694, 694]}, "dispersion_cm-1": {"(ζ, 0, 0)": {"ζ = 0": [0, 0, 0, 75, 89, 94, 109, 113, 120, 124, 125, 135, 138, 143, 154, 159, 160, 161, 171, 179, 181, 189, 201, 210, 215, 217, 221, 228, 236, 256, 256, 262, 263, 279, 282, 296, 299, 325, 339, 363, 365, 372, 373, 379, 390, 391, 420, 436, 581, 582, 604, 608, 609, 613, 633, 657, 664, 678, 706, 726], "ζ = 1/4*": [33, 36, 66, 82, 87, 89, 98, 107, 115, 130, 137, 138, 142, 142, 147, 149, 154, 165, 172, 177, 181, 186, 192, 202, 211, 216, 229, 233, 240, 245, 252, 256, 271, 281, 289, 300, 310, 320, 328, 356, 365, 373, 375, 380, 389, 390, 425, 436, 583, 587, 605, 607, 608, 619, 630, 654, 663, 677, 708, 722], "ζ = 1/2": [62, 62, 65, 65, 97, 97, 107, 107, 119, 119, 141, 141, 141, 141, 149, 149, 151, 151, 177, 177, 180, 180, 190, 190, 213, 213, 234, 234, 242, 242, 250, 250, 279, 279, 307, 307, 307, 307, 336, 336, 369, 369, 379, 379, 389, 389, 433, 433, 587, 587, 605, 605, 625, 625, 630, 630, 672, 672, 714, 714]}, "(0, ζ, 0)": {"ζ = 0": [0, 0, 0, 75, 88, 94, 113, 113, 120, 124, 125, 135, 143, 151, 154, 157, 159, 161, 171, 181, 189, 193, 196, 210, 215, 217, 228, 236, 248, 250, 256, 256, 263, 282, 290, 296, 299, 325, 332, 358, 363, 365, 372, 373, 379, 390, 420, 428, 582, 604, 608, 609, 613, 633, 657, 664, 676, 678, 688, 706], "ζ = 1/4*": [29, 36, 45, 80, 93, 94, 94, 108, 118, 120, 125, 134, 136, 142, 154, 159, 164, 174, 180, 185, 189, 195, 196, 205, 209, 216, 229, 237, 245, 249, 250, 253, 273, 278, 279, 306, 309, 333, 333, 353, 361, 364, 368, 369, 379, 400, 416, 421, 584, 599, 610, 613, 614, 630, 657, 660, 682, 683, 688, 702], "ζ = 1/2": [54, 54, 70, 70, 93, 93, 95, 95, 111, 111, 122, 122, 146, 146, 151, 151, 174, 174, 191, 191, 194, 194, 198, 198, 216, 216, 222, 222, 242, 242, 257, 257, 266, 266, 305, 305, 324, 324, 347, 347, 359, 359, 360, 360, 402, 402, 409, 409, 591, 591, 613, 613, 623, 623, 657, 657, 687, 687, 693, 693]}, "(0, 0, ζ)": {"ζ = 0": [0, 0, 0, 82, 88, 94, 109, 113, 120, 124, 125, 135, 138, 143, 154, 157, 159, 171, 174, 179, 181, 196, 201, 203, 215, 217, 225, 228, 236, 250, 256, 263, 267, 279, 282, 296, 325, 331, 332, 358, 363, 365, 372, 373, 390, 391, 391, 420, 581, 582, 604, 609, 613, 633, 657, 664, 676, 678, 692, 724], "ζ = 1/4*": [37, 50, 72, 79, 90, 92, 99, 109, 113, 118, 119, 131, 140, 146, 155, 156, 166, 168, 174, 177, 180, 194, 194, 197, 214, 218, 225, 235, 237, 252, 255, 256, 261, 273, 281, 306, 311, 317, 330, 358, 366, 367, 373, 375, 382, 388, 403, 408, 580, 581, 609, 610, 614, 644, 655, 658, 677, 689, 690, 721], "ζ = 1/2": [64, 64, 68, 68, 92, 92, 104, 104, 122, 122, 130, 130, 137, 137, 159, 159, 165, 165, 169, 169, 187, 187, 188, 188, 218, 218, 225, 225, 250, 250, 257, 257, 269, 269, 277, 277, 305, 305, 351, 351, 370, 370, 370, 370, 391, 391, 397, 397, 579, 579, 609, 609, 635, 635, 656, 656, 683, 683, 710, 710]}}, "density_of_states": {"bin_width_cm-1": 40, "percent_of_modes": [0, 5, 11, 10, 12, 8, 11, 4, 7, 8, 4, 0, 0, 0, 3, 8, 3, 5, 0]}, "mean_frequency_cm-1": 305, "mean_frequency_by_element_cm-1": {"Mn": 168, "Te": 182, "O": 392}, "debye_temperature_of_the_mean_frequency_K": 585, "widest_gap_cm-1": 143, "branch_groups": [{"branches": 48, "range_cm-1": [0, 436], "kinetic_energy_percent": {"O": 52, "Mn": 25, "Te": 23}}, {"branches": 12, "range_cm-1": [579, 726], "kinetic_energy_percent": {"O": 90}}], "zero_point_energy_meV_per_atom": 56.7, "vibrational_free_energy_meV_per_atom": {"50 K": 56, "100 K": 54, "200 K": 43, "298 K": 23, "600 K": -77, "1000 K": -265}, "vibrational_entropy_J_per_K_mol_atoms": {"50 K": 1.8, "100 K": 6.5, "200 K": 15.9, "298 K": 23.4, "600 K": 38.8, "1000 K": 51.1}, "isochoric_heat_capacity_J_per_K_mol_atoms": {"50 K": 4.0, "100 K": 10.0, "200 K": 17.0, "298 K": 20.3, "600 K": 23.5, "1000 K": 24.4}, "isochoric_specific_heat_at_298_K_J_per_g_K": 0.44, "mean_on_site_force_constant_N_per_m": {"Mn": 106, "Te": 448, "O": 176}, "rms_displacement_along_one_axis_at_298_K_Å": {"Mn": 0.092, "Te": 0.076, "O": 0.094}, "rms_displacement_along_one_axis_at_0_K_Å": {"Mn": 0.047, "Te": 0.034, "O": 0.06}, "rms_displacement_by_axis_at_298_K_Å": {"Mn": {"a": 0.094, "b": 0.085, "c": 0.097}, "Te": {"a": 0.074, "b": 0.084, "c": 0.07}, "O": {"a": 0.097, "b": 0.093, "c": 0.091}}}, "ground_state": {"method": "r²SCAN+U", "program": "dft", "energy_above_hull_meV_per_atom": 38, "magnetic_order": "antiferromagnetic"}, "notes_on_the_results": {"notes": ["The zone's boundary is listed only where a wave doubles the cell. The softest mode there has 64% of its kinetic energy on Te, 20% on Mn and 16% on O, and moves the atoms mostly along a. Te moves furthest.", "The forces are those of its calculated antiferromagnetic order at 0 K.", "The remaining notes are on the crystal's structure and ground state.", "Learned potentials relaxed some other structures of this formula and put them higher, and DFT didn't calculate them, so one may still be lower."]}, "run_times": {"this_property": ["r²SCAN+U single point, 81 runs (spin-polarised): from 14 s (20 atoms, 64 k-points) to 1.7 min (40 atoms, 32 k-points) on 16 vCPUs, summing to 61 min.", "PBEsol+U single point, 2 runs (20 atoms, spin-polarised): 7 s (36 k-points) and 32 s (160 k-points) on 4 vCPUs.", "PBEsol+U relaxation (20 atoms, 36 k-points, spin-polarised, 9 steps): 46 s on 4 vCPUs (Intel Xeon Platinum 8259CL).", "PBEsol+U single point with band energies (20 atoms, 160 k-points, bands at 96 k-points, spin-polarised): 4 s on one H100 GPU.", "PBEsol+U single point with band energies, 4 runs (20 atoms, 160 k-points, spin-polarised): from 34 s to 72 s (both of those: bands at 10 k-points) on 4 vCPUs (Intel Xeon), summing to 3.1 min.", "PBEsol+U DFPT permittivity and Born charges with their ground state (20 atoms, 72 k-points, 288-point k-mesh for the field's response in a reduced basis, spin-polarised): 2.9 min on one H100 GPU.", "phonopy, phonon spectrum and thermal properties from given force constants (20 atoms): 3 s on 4 vCPUs (AMD EPYC).", "phonopy, phonon density of states from given force constants (20 atoms): 2 s on 4 vCPUs (AMD EPYC).", "phonopy, phonon dispersion from given force constants (20 atoms): 2 s on 4 vCPUs (AMD EPYC).", "Together these used 17 vCPU-hours and 3.0 min of an H100."]}}